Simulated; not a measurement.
{"formula": "CrWO3", "space_group": "P2_1/c", "property": "refractive index and optical absorption", "method": {"name": "r²SCAN+U by independent particles, moved to HSE06's gap, without excitons, local fields, phonons or spin–orbit coupling", "program": "dft", "known_error": "We have no test on magnets, and in our tests on 54 other crystals with direct gaps over 1.2 eV, it missed the refractive index measured below the gap by 3% on average."}, "notes": ["In a magnet one shift for all transitions is crude, and those within an ion's own shell, which colour many such crystals, are missing. If p, d or f levels of W form a band edge, spin–orbit coupling mixes them, which can brighten a weak or forbidden transition, though not one that parity forbids, and can shrink the spread between polarisations.", "Spin–orbit coupling, which is left out, may change the gap and this spectrum.", "The onsets share the error of HSE06's gap. In our tests on 44 magnetic insulators of 3d metals, HSE06 missed the measured gap, mostly an edge of absorption, by 0.7 eV on average, and was usually too wide.", "The remaining notes are on the crystal's structure and ground state.", "The gap in r²SCAN+U may be too narrow, but a U on Mo or W can also open a gap in a crystal that is really a metal.", "The magnetic orders were compared without spin–orbit coupling, which is strong on W, and can change which is lowest.", "r²SCAN+U can choose the wrong magnetic order, or give one to a crystal that really has none."], "caution": "Some of these results are doubtful; see the notes after them.", "values": {"refractive_index_at_long_wavelengths": 2.6, "electronic_permittivity": 6.76, "refractive_index_at_589_nm": 2.86, "refractive_index_at_589_nm_by_polarisation": {"along c": 2.7, "along b": 2.94, "perpendicular to the bc plane": 2.95}, "birefringence_at_long_wavelengths": 0.276, "birefringence_at_589_nm": 0.243, "abbe_number": null, "onset_of_direct_absorption_at_1_per_μm_eV": 1.38, "onset_above_band_gap_eV": 0.08, "onset_of_direct_absorption_at_10_per_μm_eV": 1.96, "direct_absorption_at_589_nm_per_μm": 7.9, "efficiency_of_an_ideal_solar_cell_0.5_μm_thick_by_direct_absorption_percent": 29.2}, "structure": {"cell": {"a": 5.696, "b": 5.308, "c": 7.491, "beta": 97.8}, "sites": [["Cr", "4e", 0.1031, 0.2483, 0.0734], ["W", "4e", 0.283, 0.7411, 0.2625], ["O", "4e", 0.0685, 0.0749, 0.3329], ["O", "4e", 0.2246, 0.579, 0.5112], ["O", "4e", 0.3951, 0.091, 0.6663]], "relaxed_in": "r²SCAN+U (U = 1 eV on Cr and 3 eV on W)", "starting_structure": "a calculated one from the Open Quantum Materials Database"}, "ground_state": {"method": "r²SCAN+U", "program": "dft", "energy_above_hull_meV_per_atom": 266, "magnetic_order": "antiferromagnetic"}, "notes_on_the_results": {"notes": ["Every transition is moved up by 0.48 eV, which makes the least direct gap 1.36 eV, as in HSE06. The band gap in HSE06 is 1.29 eV, and without phonons nothing is absorbed between the two.", "The transition across r²SCAN+U's least direct gap is weak: its Kane energy 2|p|²/m is 0.01 eV, as a mean over polarisations. Several states lie at each end, and the Kane energy is summed over those at one end. No transition at that point up to 3.0 eV higher has a mean Kane energy of 1 eV.", "Some polarisation reaches 1 per μm at 1.36 eV, and at 1.60 eV all of them do, a spread of 0.24 eV. The first polarisation lies along b and the last at 44° from a, 90° apart.", "Up to 8 eV, the mean ε₂, smoothed, has peaks of 4.3 at 2.3 eV, 6.5 at 3.2 eV and 2.4 at 4.5 eV.", "Light of 589 nm lies above the direct gap, so the index there is the real part of a complex one, which we haven't tested and which can change fast with the wavelength. The mean index doesn't rise from 656 nm to 486, where it is 3.01 and 2.58, so it has no Abbe number.", "Sunlight (AM1.5G) offers 36.0 mA/cm² above the band gap of 1.29 eV, of which a film 500 nm thick on a mirror, with no reflection at its front, absorbs 31.9 by direct transitions. With only the radiative loss of a perfect absorber with that gap, a film's efficiency would be 29.2%.", "HSE06 can hold up moments and open a false gap in a compound of a 4d or 5d metal that is really a metal, as many ruthenates and molybdates are.", "The remaining notes are on the crystal's structure and ground state.", "The crystal's relaxation began in space group R-3c with 10 atoms in the primitive cell, and didn't keep that symmetry.", "The lowest calculated mixture of competing phases rests on the fitted energy of W, with which that metal's compounds are usually off by 0.1 eV for each of its atoms, and seldom by over 0.3. Alloys and other metal-rich compounds of W are left out in r²SCAN+U, and one of them might lower the mixture.", "Against the structure on which the magnetic orders were first compared, the lowest one's relaxation strains the crystal by up to 6.2% and shifts atoms by up to 1.07 Å."]}, "run_times": {"this_property": ["HSE06 single point with band energies (40 atoms, 18 k-points, bands at 8 k-points, spin-polarised): 68 s on 32 vCPUs (AMD EPYC).", "PBEsol+U single point (40 atoms, 9 k-points, spin-polarised): 11 s on 4 vCPUs (AMD EPYC).", "HSE06 single point (40 atoms, 18 k-points, spin-polarised): 7.8 min on 16 vCPUs (AMD EPYC).", "r²SCAN+U single point with independent-particle optics, 2 runs (40 atoms, 105 k-points, spin-polarised): 93 s (1 k-point for the optics, 129 empty bands) and 59 min (184 empty bands) on 16 vCPUs (AMD EPYC).", "Together these used 19 vCPU-hours."]}}